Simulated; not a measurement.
{"formula": "Sc5As4S", "space_group": "I4/m", "property": "relaxed structure and formation energy", "method": {"name": "r²SCAN", "program": "our DFT code", "known_error": "On compounds other than oxides and halides in our tests, it missed measured formation enthalpies by 0.06 eV per atom and volumes by 1.6% on average. Its competing phases and elements may have used one too. Put on one zero, their energies agreed within 0.13 meV per atom in nine of ten, but about one magnetic run in fifty ended in another state."}, "notes": ["A learned potential took the relaxation's first steps, and DFT finished it. No distortion of lower symmetry was looked for, except any that an order of spins or orbitals brings, so the crystal may be unstable against one.", "The hull is built from a list of measured and predicted phases of these elements, in the same method. Most of those were relaxed by a learned potential and then loosely by DFT, which in a few left the potential's cell as it was.", "In our tests the cohesive energies of 22 transition metals missed by 0.4 eV per atom on average, and a compound carries its elements' errors in proportion.", "The states at the Fermi level are averaged over about 0.1 eV.", "A label such as Sc1 counts that element's sites, in the structure's order.", "The formation energy is relative to hcp Sc (ferromagnetic in r²SCAN, unlike the real metal; the moments lower it by about 40 meV per atom), black As (not its usual form) and orthorhombic S₈."], "values": {"formation_energy_eV_per_atom": -1.726, "energy_above_hull_meV_per_atom": 0, "cohesive_energy_eV_per_atom": 5.18, "band_gap_eV": 0.0, "states_at_fermi_level_per_eV_per_atom": 0.21, "unenhanced_sommerfeld_coefficient_mJ_per_K2_per_mol_of_atoms": 0.48, "density_g_per_cm3": 4.63, "volume_Å3_per_atom": 19.96, "magnetic_order": "none", "dimensions_of_bonding": 3, "is_polar": false, "nearest_neighbours_Å": {"Sc–As": 2.7, "Sc–S": 2.71}, "neighbours": {"Sc1": "4 As at 2.70 Å and 2 S at 2.71 Å [ScAs₄S₂ octahedron]", "Sc2": "5 As (4 at 2.71 and 1 at 2.73 Å) and 1 S at 2.71 Å [ScAs₅S octahedron]", "As": "6 Sc (1 at 2.70, 4 at 2.71 and 1 at 2.73 Å)", "S": "6 Sc at 2.71 Å"}, "shortest_distances_of_other_pairs_Å": {"Sc–Sc": 3.83}, "lowest_mixture_of_other_formulas": [{"formula": "Sc6As5S", "space_group": "C2/m", "share_of_atoms": 0.8, "formation_energy_eV_per_atom": -1.706, "structure_is_from": "Alexandria"}, {"formula": "Sc3As2S", "space_group": "Immm", "share_of_atoms": 0.2, "formation_energy_eV_per_atom": -1.797, "structure_is_from": "OQMD"}], "energy_above_that_mixture_meV_per_atom": -1}, "structure": {"cell": {"a": 8.578, "c": 5.427}, "sites": [["Sc", "2a", 0, 0, 0], ["Sc", "8h", 0.2005, 0.3994, 0], ["As", "8h", 0.0994, 0.7008, 0], ["S", "2b", 0, 0, 0.5]], "relaxed_in": "r²SCAN", "before_relaxation": {"source": "a guess, made by putting other elements into another crystal's structure, and relaxing or resizing it with learned potentials", "space_group": "I4/m", "cell": {"a": 8.586, "c": 5.429}, "sites": [["Sc", "2a", 0, 0, 0], ["Sc", "8h", 0.1991, 0.3986, 0], ["As", "8h", 0.1001, 0.701, 0], ["S", "2b", 0, 0, 0.5]]}}, "notes_on_the_results": {"notes": ["An estimate puts this formula's other structure higher. It rests on a stored DFT result in ABINIT's r²SCAN, shifted by a fit to the scale of our DFT code's r²SCAN. Only the shift depends on a structure that a learned potential relaxed. The nearest is in space group Immm, and is estimated to lie about 5 meV per atom higher.", "The relaxed crystal is itself among the listed phases, one built by analogy with a form of Sc₅P₄S.", "No lower state came from starting with parallel spins."]}, "run_times": {"relaxation_and_ground_state": ["The learned potential PET-MAD, first guess at the structure, which DFT may not use (10 atoms): 14 s on 4 vCPUs (AMD EPYC).", "Our DFT code, r²SCAN single point, 5 runs (10 atoms): from 7 s (160 k-points, light settings) to 16 s (500 k-points) on 4 vCPUs (AMD EPYC), summing to 57 s.", "Our DFT code, r²SCAN relaxation (10 atoms, 180 k-points, 4 steps): 6 s on 16 vCPUs (AMD EPYC).", "Our DFT code, r²SCAN single point with band energies (10 atoms, 256 k-points, bands at 191 k-points): 9 s on 16 vCPUs (AMD EPYC).", "Together these used 8.7 vCPU-minutes."]}}